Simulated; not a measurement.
{"material": "Fddd TiGe₂(010) on P-6m2 MoP(0001)", "family": "joints between two conductors", "design": {"substrate": "MoP", "film": "TiGe2", "fit": 1}, "method": "One abrupt interface between two stoichiometric slabs in vacuum, at 0 K, with the film strained to the substrate. Indices are on the axes of each space group's standard setting. Each crystal was relaxed beforehand in r²SCAN+rVV10 in VASP. The learned potential PET-MAD ranked its faces and endings, and with D3 chose the arrangement, and but for magnetic metals and some other magnets set the film's thinning and inner displacements and each slab's far face, which DFT holds as they are. r²SCAN+rVV10 in our DFT code (PAW, 480 eV, dipole correction) relaxed up to 6 Å on each side of the interface, and the same atoms of each slab alone, for up to three pairs of endings. The values are those of the pair with the highest work of separation less the cost of its two cuts, which is the potential's less what the bare slabs gain in DFT.", "check_against_measurements": {"summary": "The works were compared with published values for 30 pairs. The 6 pairs of solid elements, whose values rest on estimated surface energies, were 0.27 J/m² off (root mean square), but the 24 of a metal on a carbide, nitride or boride, mostly measured as liquid drops and then raised by 28% (the median by which the solid metals' calculated surface energies exceed their liquids' measured surface tensions), were 1.3 J/m² too high on average, and their differences hardly beat predicting none (1.15 against 1.26 J/m²). The work functions of 41 faces, nearly all of elements, were 0.31 eV off, and 0.11 eV too low on average. Works between other compounds, and the distance, are unchecked. About a fifth of the library was added after this comparison: most of its magnets, ordered alloys and semimetals, every crystal of over 24 atoms, and those with Pr, Nd or a noble gas.", "properties": {"work of separation": {"bar": "missed, with an error in a change of 1.18 J/m², against a bar of 0.45 and 1.44 for predicting no change", "least_change_taken_as_resolved": "1.45 J/m²"}, "contact potential": {"bar": "missed, with an error in a change of 0.41 eV, against a bar of 0.30 and 0.82 for predicting no change", "least_change_taken_as_resolved": "0.45 eV"}}}, "warnings": ["Nothing tests how far the two crystals would react in time, or whether this interface could be grown. Other faces, endings or oxygen contents can give very different values."], "caution": "Some of these results are doubtful; see the notes after them.", "substrate": {"formula": "MoP", "space_group": "P-6m2", "lattice_lengths_A": [3.229, 3.229, 3.18], "face": "(0001)", "cells_in_the_ending": 1, "outer_planes_before_relaxing": "Mo, P at 1.6 Å", "on_the_relaxed_bare_face": "each element's outermost atom lies at a depth of 0.0 Å for Mo and 1.4 Å for P", "bare_work_function_eV": 4.24}, "film": {"formula": "TiGe2", "space_group": "Fddd", "lattice_lengths_A": [5.016, 8.589, 8.74], "face": "(010)", "cells_in_the_ending": 1, "outer_planes_before_relaxing": "Ge, Ti at 0.7 Å, Ge at 1.4 Å, Ge at 2.1 Å", "on_the_relaxed_bare_face": "each element's outermost atom lies at a depth of 0.0 Å for Ge and 0.8 Å for Ti", "note": "The lattice lengths are the unstrained crystal's, and the bare levels the strained film's.", "bare_work_function_eV": 4.65}, "fit": "3 cells of TiGe₂(010) on 7 of MoP(0001), with [301] along [5-4-10], in 63.2 Å² and 110 atoms; the film is strained by −1.7% and −2.2% in the plane and +1.2% along its normal", "values": {"work_of_separation_J_per_m2": 3.95, "shortest_distance_across_A": 2.46, "contact_potential_eV": 0.41}, "standard_errors": {}, "definitions": {"work_of_separation_J_per_m2": "The energy to part the interface into two relaxed slabs, with the film still strained.", "shortest_distance_across_A": "The shortest distance between an atom of the substrate and one of the film.", "contact_potential_eV": "The film's work function less the substrate's, on the bare faces that join."}, "search": ["the learned potential PET-MAD, with D3's dispersion, relaxed 32 placings of 2 pairs of endings, and has a work of separation of 4.39 J/m² for this one", "MoP ends, before relaxing and in one cell of its face, in Mo, P at 1.6 Å", "TiGe₂ ends, before relaxing and in one cell of its face, in Ge, Ti at 0.7 Å, Ge at 1.4 Å, Ge at 2.1 Å"], "other_endings": [], "bonding": "shortest distance across 2.46 Å (Ge–Mo, the film's atom first); contacts within 1.17 times their covalent radii and 0.7 Å of both atoms' shortest: Ge–Mo 23.7 per nm² at 2.46–3.07 Å, Ti–Mo 7.9 per nm² at 2.56–2.99 Å", "structure": {"cell_A": [[-1.615, 8.39, 0.0], [-6.458, -5.593, 0.0], [0.0, 0.0, 38.4]], "symbols": "P Mo P Mo P Mo P Mo P Mo P Mo P Mo P Mo P Mo P Mo P Mo P Mo P Mo P Mo P Mo P Mo P Mo P Mo P Mo P Mo P Mo P Mo P Mo P Mo P Mo P Mo P Mo P Mo Ge Ti Ge Ge Ti Ge Ge Ti Ge Ge Ti Ge Ge Ti Ge Ge Ti Ge Ge Ti Ge Ge Ti Ge Ge Ti Ge Ge Ti Ge Ge Ti Ge Ge Ti Ge Ge Ti Ge Ge Ti Ge Ge Ti Ge Ge Ti Ge Ge Ti Ge Ge Ti Ge", "substrate_atoms": 56, "positions_from_the_learned_potential_A": [[-4.84, -0.93, 6.8], [-4.84, -2.8, 8.39], [-4.84, -0.93, 9.98], [-4.84, -2.8, 11.57], [-4.85, -0.92, 13.16], [-4.85, -2.78, 14.73], [-4.89, -0.89, 16.41], [-4.78, -2.77, 17.86], [-6.46, 1.86, 6.8], [-6.46, -0.0, 8.39], [-6.46, 1.86, 9.98], [-6.46, -0.0, 11.57], [-6.46, 1.86, 13.16], [-6.46, 0.01, 14.76], [-6.45, 1.9, 16.38], [-6.52, 0.14, 17.95], [-3.23, 1.86, 6.8], [-3.23, -0.0, 8.39], [-3.23, 1.86, 9.98], [-3.23, -0.0, 11.57], [-3.22, 1.86, 13.16], [-3.24, -0.0, 14.75], [-3.22, 1.83, 16.4], [-3.21, -0.03, 17.93], [-4.84, 4.66, 6.8], [-4.84, 2.79, 8.39], [-4.84, 4.66, 9.98], [-4.84, 2.8, 11.57], [-4.84, 4.66, 13.16], [-4.84, 2.78, 14.73], [-4.84, 4.66, 16.3], [-4.77, 2.86, 17.85], [-6.46, -3.73, 6.8], [-1.62, 8.39, 8.39], [-6.46, -3.73, 9.98], [0.0, 0.0, 11.57], [-6.46, -3.73, 13.17], [-0.01, -0.0, 14.74], [-6.44, -3.7, 16.37], [-0.08, 0.04, 17.85], [-1.61, 4.66, 6.8], [-1.62, 2.79, 8.39], [-1.61, 4.66, 9.98], [-1.61, 2.8, 11.57], [-1.6, 4.66, 13.16], [-1.6, 2.8, 14.75], [-1.58, 4.64, 16.44], [-1.64, 2.7, 17.91], [-1.61, -0.93, 6.8], [-3.23, 5.59, 8.39], [-1.61, -0.93, 9.98], [-3.23, 5.59, 11.57], [-1.62, -0.93, 13.17], [-3.21, 5.58, 14.73], [-1.64, -0.97, 16.36], [-3.26, 5.51, 17.88], [-2.51, 6.09, 31.6], [-4.94, -0.9, 30.85], [-2.51, -0.44, 30.33], [-3.32, -2.77, 29.68], [-2.52, 6.09, 28.77], [-4.94, -0.9, 28.09], [-2.52, -0.43, 27.42], [-3.32, -2.76, 26.68], [-2.51, 6.09, 25.96], [-4.94, -0.9, 25.22], [-2.51, -0.43, 24.52], [-3.3, -2.75, 23.8], [-2.48, 6.08, 23.06], [-4.99, -0.87, 22.43], [-0.95, 3.76, 21.64], [-4.84, 5.52, 20.05], [-2.44, 6.55, 20.12], [-4.97, -0.97, 19.69], [-4.13, 1.43, 31.6], [-0.09, 0.03, 30.85], [-5.74, 3.29, 30.33], [-6.55, 0.96, 29.68], [-4.13, 1.43, 28.77], [-0.1, 0.03, 28.09], [-5.75, 3.3, 27.42], [-6.55, 0.97, 26.68], [-4.13, 1.43, 25.96], [-0.09, 0.03, 25.22], [-5.75, 3.31, 24.52], [-6.52, 0.98, 23.81], [-4.08, 1.44, 22.98], [-0.09, 0.01, 22.34], [-2.6, -0.67, 21.68], [-6.62, 0.52, 21.09], [-4.15, 1.43, 20.21], [-6.52, 2.45, 19.64], [-5.74, -3.23, 31.6], [-3.32, 3.76, 30.85], [-0.9, 4.23, 30.33], [-1.71, 1.89, 29.68], [-5.74, -3.23, 28.77], [-3.32, 3.76, 28.09], [-0.9, 4.23, 27.42], [-1.71, 1.9, 26.68], [-5.74, -3.23, 25.96], [-3.32, 3.76, 25.22], [-0.9, 4.23, 24.51], [-1.72, 1.88, 23.78], [-5.74, -3.23, 23.11], [-3.33, 3.79, 22.46], [-5.69, 3.58, 21.73], [-1.58, 0.86, 19.9], [-5.84, -3.43, 20.26], [-2.92, 3.74, 19.83]], "relaxed_positions_A": [[-4.84, -0.93, 6.8], [-4.84, -2.8, 8.39], [-4.84, -0.93, 9.98], [-4.84, -2.8, 11.57], [-4.85, -0.92, 13.15], [-4.85, -2.78, 14.73], [-4.89, -0.91, 16.39], [-4.76, -2.79, 17.87], [-6.46, 1.86, 6.8], [-6.46, -0.0, 8.39], [-6.46, 1.86, 9.98], [-6.46, 0.0, 11.57], [-6.46, 1.86, 13.16], [-6.47, -0.0, 14.76], [-6.45, 1.89, 16.36], [-6.54, 0.15, 17.97], [-3.23, 1.86, 6.8], [-3.23, -0.0, 8.39], [-3.23, 1.86, 9.98], [-3.23, 0.0, 11.57], [-3.21, 1.86, 13.15], [-3.24, -0.01, 14.74], [-3.21, 1.81, 16.37], [-3.19, -0.05, 17.93], [-4.84, 4.66, 6.8], [-4.84, 2.79, 8.39], [-4.84, 4.66, 9.98], [-4.84, 2.8, 11.57], [-4.85, 4.66, 13.15], [-4.83, 2.78, 14.73], [-4.84, 4.64, 16.28], [-4.76, 2.84, 17.83], [-6.46, -3.73, 6.8], [-1.62, 8.39, 8.39], [-6.46, -3.73, 9.98], [0.0, 0.0, 11.57], [-6.46, -3.73, 13.15], [-0.01, 0.01, 14.74], [-6.44, -3.71, 16.36], [-0.11, 0.04, 17.85], [-1.61, 4.66, 6.8], [-1.62, 2.79, 8.39], [-1.61, 4.66, 9.98], [-1.61, 2.8, 11.57], [-1.6, 4.65, 13.15], [-1.6, 2.8, 14.75], [-1.58, 4.63, 16.41], [-1.65, 2.71, 17.91], [-1.61, -0.93, 6.8], [-3.23, 5.59, 8.39], [-1.61, -0.93, 9.98], [-3.23, 5.59, 11.57], [-1.62, -0.94, 13.15], [-3.21, 5.57, 14.73], [-1.64, -0.99, 16.33], [-3.26, 5.49, 17.87], [-2.53, 6.12, 31.62], [-4.95, -0.87, 30.86], [-2.53, -0.41, 30.34], [-3.34, -2.74, 29.69], [-2.53, 6.12, 28.78], [-4.96, -0.87, 28.1], [-2.54, -0.4, 27.43], [-3.34, -2.73, 26.7], [-2.53, 6.12, 25.97], [-4.95, -0.87, 25.24], [-2.53, -0.4, 24.46], [-3.32, -2.72, 23.81], [-2.49, 6.11, 23.01], [-5.01, -0.86, 22.44], [-0.95, 3.79, 21.66], [-4.84, 5.51, 20.13], [-2.46, 6.54, 20.06], [-4.96, -0.95, 19.68], [-4.14, 1.46, 31.62], [-0.11, 0.06, 30.86], [-5.76, 3.32, 30.34], [-6.57, 0.99, 29.69], [-4.15, 1.46, 28.78], [-0.11, 0.06, 28.1], [-5.76, 3.33, 27.43], [-6.57, 1.0, 26.7], [-4.15, 1.46, 25.97], [-0.11, 0.06, 25.24], [-5.76, 3.33, 24.46], [-6.54, 1.01, 23.8], [-4.11, 1.46, 22.97], [-0.14, 0.07, 22.35], [-2.62, -0.63, 21.65], [-6.62, 0.53, 21.01], [-4.16, 1.46, 20.17], [-6.52, 2.51, 19.63], [-5.76, -3.21, 31.62], [-3.34, 3.79, 30.86], [-0.92, 4.25, 30.34], [-1.72, 1.92, 29.69], [-5.76, -3.2, 28.78], [-3.34, 3.79, 28.1], [-0.92, 4.26, 27.43], [-1.72, 1.93, 26.7], [-5.76, -3.2, 25.97], [-3.34, 3.79, 25.24], [-0.92, 4.26, 24.46], [-1.75, 1.91, 23.75], [-5.76, -3.21, 23.12], [-3.37, 3.82, 22.46], [-5.75, 3.59, 21.74], [-1.57, 0.88, 19.89], [-5.87, -3.35, 20.22], [-2.92, 3.72, 19.83]], "largest_force_eV_per_A": 0.029}, "notes_on_the_results": {"warnings": ["The joined cell has rearranged, moving an atom of Ge in TiGe₂ by 1.7 Å, and another search could end elsewhere."]}, "run_times": ["structure search with the learned potential PET-MAD and D3 (110 atoms): 146 s on 16 vCPUs (AMD EPYC).", "r²SCAN+rVV10 relaxation of a slab in our DFT code, 3 runs (54 to 110 atoms): 68 to 267 s each on 16 vCPUs (Intel Xeon).", "r²SCAN+rVV10 single point of a slab in our DFT code, 3 runs (54 to 110 atoms): 41 to 241 s each on 16 vCPUs (Intel Xeon)."]}